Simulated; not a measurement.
{"formula": "LaRh2Sb2", "space_group": "P4/nmm", "property": "Bader charges", "method": {"name": "r²SCAN, with Bader's analysis of the density", "program": "our DFT code", "known_error": "In our tests on over 100 crystals, our DFT code's and VASP's mean charges of an element differed by 0.01 e in the median, and by about 0.3 e at most, in perchlorates, where our DFT code's match a calculation with all the electrons."}, "notes": ["Sites are numbered by element in the order of the structure's list, and are given only where an element's atoms differ by 0.05 e or more.", "A Bader charge is not an oxidation state: in a salt it's usually smaller, and in an alloy it also counts how the atoms share the space.", "Our own script averages the atoms' charges, and gives any maximum of the density on a bond between two like atoms of a non-metal or metalloid to those atoms.", "Electrons between the atoms, as in an electride, count as an atom's unless the density has a maximum there.", "The values leave out spin–orbit coupling.", "The remaining notes are on the crystal's structure and ground state.", "The magnetic orders were compared without spin–orbit coupling, which is strong on Rh, and can change which is lowest."], "caution": "The crystal's structure or ground state is in some doubt; see the notes after the results.", "structure": {"origin_choice": 2, "cell": {"a": 4.568, "c": 10.447}, "sites": [["La", "2c", 0.25, 0.25, 0.2473], ["Rh", "2a", 0.75, 0.25, 0], ["Rh", "2c", 0.25, 0.25, 0.6207], ["Sb", "2b", 0.75, 0.25, 0.5], ["Sb", "2c", 0.25, 0.25, 0.8692]], "relaxed_in": "r²SCAN", "starting_structure": "a calculated one, made by putting other elements into a structure from the Materials Project or the Crystallography Open Database and relaxing it with the learned potential PET-OMat"}, "values": {"mean_charges_e": {"La": 1.59, "Rh": -0.82, "Sb": 0.02}, "charges_of_unlike_sites_e": {"Rh1": -0.68, "Rh2": -0.96, "Sb1": 0.11, "Sb2": -0.06}, "mean_basin_volumes_Å3": {"La": 22.4, "Rh": 20.9, "Sb": 22.3}}, "ground_state": {"method": "r²SCAN", "program": "our DFT code", "energy_above_hull_meV_per_atom": 0, "magnetic_order": "antiferromagnetic", "kind_of_order_is_decided_in_this_method": false}, "notes_on_the_results": {"notes": ["The remaining notes are on the crystal's structure and ground state.", "The magnetic order is undecided, since the lowest states are too close to rank with confidence. DFT often gives a metal weak moments that the real one lacks, so this one's may not be real."]}, "run_times": {"this_property": ["Our DFT code, r²SCAN single point with Bader charges (20 atoms, 256 k-points, spin-polarised): 50 s on 16 vCPUs (AMD EPYC)."]}}